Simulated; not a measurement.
{"formula": "YV2Ge2", "space_group": "I4/mmm", "property": "magnetic moments under pressure", "method": {"name": "r²SCAN, from cells of slightly less and more volume with the shape and atoms relaxed, at 0 K", "program": "dft", "known_error": "In our tests of r²SCAN on three strongly magnetic metals, the net moment's fall with pressure was within 12% of the measured one in two of them, but three times too small in YFe₂, and in 29 crystals whose d ln m/d ln V was 1 or more, another meta-GGA found no magnetic order in half, and typically differed by a factor of two in the rest."}, "notes": ["r²SCAN can give V, Cr or Mn moments that are too large, or that the real metal lacks, and may then make it far too soft. In one test, on ten metals in which a third or more of the atoms were of those elements and had at least 1 μB, three bulk moduli were 24 to 43% below the measured ones, and the rest within 18%."], "caution": "The crystal's structure or ground state is in some doubt; see the notes after the results.", "structure": {"cell": {"a": 3.91, "c": 11.496}, "sites": [["Y", "2a", 0, 0, 0], ["V", "4d", 0, 0.5, 0.25], ["Ge", "4e", 0, 0, 0.3907]], "relaxed_in": "r²SCAN", "starting_structure": "a calculated one from the Alexandria database"}, "values": {"log_moment_slope_with_log_volume": 5.81, "hydrostatic_bulk_modulus_GPa": 101}, "ground_state": {"method": "r²SCAN", "program": "dft", "energy_above_hull_meV_per_atom": 15, "magnetic_order": "antiferromagnetic"}, "notes_on_the_results": {"notes": ["With 2% less and more volume (steps of 0.02 in ln V), and the shape and atoms relaxed, in the same magnetic order, the pressure changes by +2.13 and −1.92 GPa, which is a bulk modulus of 101 GPa. Each 1% of volume changes a by 0.40% and c by 0.20%.", "The integral of the spin density's size, which is 0.55 μB per atom, changes by −11.99% when squeezed and by +11.24% when stretched, so d ln m/d ln V is 5.81.", "The remaining notes are on the crystal's structure and ground state.", "Only some starts reach its moments, and DFT often gives such a metal moments that the real one lacks, so this one's may not be real."]}, "run_times": {"this_property": ["r²SCAN relaxation in a fixed cell, 5 runs (5 atoms, 972 k-points, spin-polarised): from 15 s to 17 s (both of those: 3 steps) on 16 vCPUs (AMD EPYC), summing to 79 s."]}}